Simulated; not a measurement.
{"formula": "VSe2", "space_group": "C2/m", "property": "electric field gradients and quadrupole couplings", "method": {"name": "r²SCAN+rVV10", "program": "dft", "known_error": "In our tests on 74 crystals, none a known magnet or with a U, 83 quadrupole couplings lay typically 10% from the measured ones, but small ones can be far off, and in four salts with nearly degenerate d orbitals Fe's Mössbauer splittings were mostly 1.6 to 3 times too large."}, "notes": ["The gradients are for atoms at rest. Vzz is the tensor's principal value of largest size. A coupling is the size of eQVzz/h, for the isotope's tabulated quadrupole moment Q (Stone, IAEA, INDC(NDS)-0833, 2021).", "The gradients are those of the magnetic state, whose order, uneven filling of the orbitals or slight distortion can give a site a gradient or an asymmetry that the structure's symmetry forbids. Where it makes a site's atoms differ, the largest is given. An NQR line leaves out the hyperfine field of that order, which would split it.", "The remaining notes are on the crystal's structure and ground state.", "Without a U, r²SCAN+rVV10 can turn an insulating sulfide or selenide with moments into a metal, as r²SCAN did GaV₄S₈ in our tests, though most such metals had no gap in HSE06 either.", "r²SCAN+rVV10 can give a metal moments that are too large, or that the real one lacks, and can choose the wrong order."], "caution": "Some of these results are doubtful; see the notes after them.", "values": {"sites": {"V": {"Vzz_1e21_V_per_m2": -2.83, "asymmetry": 0.22, "Vzz_axis": "at 59° to its shortest bond (to Se)", "isotope": "51V", "quadrupole_coupling_size_MHz": 3.56, "highest_NQR_line_MHz": 0.759}, "Se": {"Vzz_1e21_V_per_m2": -10.3, "asymmetry": 0.13}}}, "structure": {"cell": {"a": 5.821, "b": 3.438, "c": 6.597, "beta": 107.16}, "sites": [["V", "2a", 0, 0, 0], ["Se", "4i", 0.2517, 0, 0.7556]], "relaxed_in": "r²SCAN+rVV10", "starting_structure": "a calculated one from the Open Quantum Materials Database"}, "ground_state": {"method": "r²SCAN+rVV10", "program": "dft", "energy_above_hull_meV_per_atom": 16, "magnetic_order": "ferromagnetic", "kind_of_order_is_decided_in_this_method": false}, "notes_on_the_results": {"notes": ["By Löwdin's projections, V's d orbitals hold 3.76 electrons, and dxy + dx²−y² − (dxz + dyz)/2 − dz² is −0.04, with z along the axis of Vzz. These counts move charge from anions to cations, so they compare only between sites with like neighbours, and to about 0.03 electron. A positive imbalance makes Vzz more positive, but uneven p orbitals, which aren't counted, often outweigh it.", "At Se, a coarser mesh of k-points may change the gradient by up to a quarter, or by 0.04 × 10²¹ V/m² where it is small.", "The remaining notes are on the crystal's structure and ground state.", "Another structure of this formula, one built by analogy with a form of TaSe₂, in space group R3m, lies 11 meV per atom below the crystal.", "Another structure of this formula, one from the Materials Project in space group P-3m1, lies 6 meV per atom below the crystal.", "The magnetic order is undecided, since the lowest states are too close to rank with confidence."]}, "run_times": {"this_property": ["r²SCAN+rVV10 single point with electric field gradients, 2 runs (3 atoms, spin-polarised): 2.0 min (6,336 k-points) and 3.5 min (16,335 k-points) on 16 vCPUs (Intel Xeon).", "r²SCAN+rVV10 single point (3 atoms, 4,000 k-points, spin-polarised): 1.8 min on 16 vCPUs (Intel Xeon).", "Together these used 1.9 vCPU-hours."]}}